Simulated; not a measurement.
{"step": "AlCl3I* → AlCl3* + I*", "face": "Al₃Ta(110)", "about": "Part of a network of reactions for the thermal atomic layer deposition of Al3Ta on itself. The slab was cut from the crystal at rev-vdW-DF2's lattice (a = 3.846, c = 8.550 Å), and is 8.1 Å thick, with its lowest 57% of atoms held and Al outermost. In rev-vdW-DF2 it had the lowest surface energy of 23 endings of 9 low-index faces that aren't polar, each in its smallest cell, at chemical potentials midway between those of the film's equilibria with its two neighbouring solids. In rev-vdW-DF2's tests of this slab with Cl, CO and an adatom, a finer k-mesh than the energies' moved an energy of adsorption by up to 0.01 eV (0.7%), a wider cell (where the site was the same) by 0.01 eV (0.6%), and more held layers by 0.04 eV (2.3%), where the percentages are of those energies' mean size.", "method": "Plane-wave PAW DFT in our DFT code. rev-vdW-DF2 made the structures and vibrations, from starts that learned potentials proposed, and r²SCAN+rVV10, optB88-vdW and RPBE are single points on those structures. optB88-vdW is close kin to rev-vdW-DF2, so their agreement shows little, and RPBE has no dispersion, so it binds large fragments too weakly. A star marks what is adsorbed. Each fragment is alone in its cell on a clean face, where a film that grows is crowded and rough. Energies are electronic, with no zero-point energy unless they say so. The slab is Al66Ta18, with its lowest 48 atoms held, in a cell of 1.40 nm² by 27.5 Å, with a dipole correction. Its k-mesh is 2×2 shifted for structures and 3×3 for energies, which are extrapolated from a Gaussian smearing of 0.2 eV. Each energy had a search for lower electronic states. rev-vdW-DF2's also tested for a magnet, and the other methods have spin only where it found one. Wavenumbers are with the slab held still, so by the reduced mass the stretch of a bond to one of its atoms is too low, by up to about half where that atom is much the lighter. Reactants and products are each at their lowest found, and apart, from runs that aren't among those timed here. For a metal complex that any cycle doses, a whole silane, H2, O2, O3 and N2O, that is only among the forms in which it lands from the gas. Atoms count as bonded within 1.22 times the sum of their covalent radii plus 0.1 Å, and hollows of different stacking aren't told apart.", "search": "The learned potential PET-MAD began 18 scans and 40 guesses with the bonds half made, and refined the lowest, which it also tried at 24 other places. Another learned potential climbed from 32 copies of the lowest tops. A second search began from a low pose of AlCl3I* that DFT had relaxed, and DFT also tried pulling that apart. DFT tried 5 of the lowest paths, and a lower one may exist. Moves between sites and conformers are taken to be faster than the step. One calculator jumped between all these structures, which is the likely cause of any warning on its trajectory's energy.", "known_errors": ["Against 15 barriers of small molecules on Ru, Rh, Ir and NiAl, derived from measurements (three are those of functionals that match molecular beams, one of them RPBE), the mean absolute error was 0.41 eV (46% of the mean size) in rev-vdW-DF2, 0.50 (55%) in r²SCAN+rVV10, 0.35 (39%) in optB88-vdW and 0.16 (18%) in RPBE. On average rev-vdW-DF2 put the 7 from the gas 0.56 eV (77%) too low, the 5 splittings on the surface 0.29 eV (31%) too low and the 3 recombinations 0.28 eV (22%) too high. In rev-vdW-DF2, 29 differences between them of over 0.2 eV (0.87 on average) were 58% off, and 86% had the right sign. So rev-vdW-DF2 missed our pass mark (0.2 eV and 25%, with differences under 50% off and 85% right in sign). RPBE met it. Trends between faces are barely tested. No measured case had a halogen, a precursor or a large ligand, or was on Mo or a silicide.", "In all 26 whole reactions that were checked against tabulated enthalpies (of metal halides, carbonyls and RuO₄), all four methods put the way from the gaseous precursor to the film too far uphill, by a mean 1.6 to 1.9 eV a molecule (47% to 57% of the mean size). Their spread doesn't show this error, and how it's shared among the steps is unknown.", "A random 162 steps were searched again on PET-MAD alone, about three times as hard and from another seed. In rev-vdW-DF2 its top was over 0.1 eV lower (about 14% of a typical barrier) in 24, and that much higher in 11. Only 10 of the lower ones were converged saddles that lead to the products, and those were at most 0.5 eV lower.", "As a test of the program alone, VASP made r²SCAN+rVV10 single points on the same structures for 1099 steps of smaller fragments without spin. Its barriers differed from our DFT code's by a mean 0.004 eV (0.6% of their mean size), and by at most 0.03."], "outcome": "In DFT a rough band between a minimum of the reactants and one of the products showed no saddle above both, so the top is the highest minimum on it.", "top_above_the_reactants_eV": {"rev-vdW-DF2": 0.0, "r²SCAN+rVV10": 0.0, "optB88-vdW": 0.0, "RPBE": 0.0, "range": "0.00 eV, of values near zero (0.00 eV without RPBE)"}, "reaction_energy_eV": {"rev-vdW-DF2": -0.34, "r²SCAN+rVV10": -0.39, "optB88-vdW": -0.37, "RPBE": -0.53, "range": "0.19 eV, 47% of their mean size (0.05 eV without RPBE)", "signs": "agree"}, "rates": {"about": "By transition-state theory, at kT/h over the highest in free energy of the top and the two sides, with no tunnelling, diffusion or count of equivalent paths. Where two fragments meet, a constant is per site, and is to be multiplied by both coverages. The adsorbate's atoms vibrate harmonically on a rigid slab, with imaginary modes and those under 50 cm⁻¹ raised to that, which understates the entropy of what is loosely bound.", "°C": [200, 300, 400], "forward": "In every method its free energy only falls, so it's at the theory's ceiling of kT/h, about 1e13 per s.", "backward": {"rev-vdW-DF2_zero_point_change_to_the_top_eV": 0.0, "rev-vdW-DF2_prefactor_over_the_top_at_300_°C_per_s": "3.7e+12", "log10_rate_constant_per_s": {"rev-vdW-DF2": [8.9, 9.6, 10.1], "r²SCAN+rVV10": [8.4, 9.2, 9.8], "optB88-vdW": [8.6, 9.3, 9.9], "RPBE": [6.9, 8.0, 8.7], "range": [2.0, 1.6, 1.4], "range_without_RPBE": [0.5, 0.4, 0.3]}}}, "in_rev-vdW-DF2": {"apart": {"AlCl3I*": "Al to 4 Al and 1 Ta; Cl to 1 Al (×3); I to 1 Al", "AlCl3*": "Al to 4 Al and 1 Ta; Cl to 1 Al (×2)", "I*": "I to 2 Al"}, "along_the_path": {"before": {"eV_against_the_top_on_the_structures_mesh": 0.0, "parting_Al1–I5_Å": 2.88, "bonded": "Al to 4 Al and 1 Ta; Cl to 1 Al (×3); I to 1 Al"}, "top": {"eV_against_the_top_on_the_structures_mesh": 0.0, "parting_Al1–I5_Å": 2.88, "bonded": "Al to 4 Al and 1 Ta; Cl to 1 Al (×3); I to 1 Al"}, "after": {"eV_against_the_top_on_the_structures_mesh": -0.2, "parting_Al1–I5_Å": 3.94, "bonded": "Al to 4 Al and 1 Ta; Cl to 1 Al (×3); I to 2 Al"}}, "at_the_top": {"bonds_to_the_slab_Å": {"Al1–Ta(s)": [2.76], "Al1–Al(s)": [2.94, 2.96, 2.98, 3.0], "Cl2–Al(s)": [2.33], "Cl3–Al(s)": [2.38], "Cl4–Al(s)": [2.34], "I5–Al(s)": [2.77]}, "own_bonds_Å": {"Al1–Cl2": 2.47, "Al1–Cl3": 2.39, "Al1–Cl4": 2.46, "Al1–I5": 2.88}, "bader_charge_e": -1.83, "bader_charges_e": {"Al1": 1.42, "Cl2": -0.86, "Cl3": -0.85, "Cl4": -0.86, "I5": -0.67}, "work_function_eV": {"clean": 4.01, "with_it": 4.57}, "d_band_centre_of_the_bonded_atoms_when_clean_eV": 0.47, "largest_move_of_a_slab_atom_Å": 0.11, "wavenumbers_cm-1": "22 33 62 71 94 127 141 156 172 178 193 202 255 275 303", "structure_Å": "Al1 0.00 0.00 1.56; Cl2 -1.61 1.70 2.37; Cl3 1.56 1.60 2.40; Cl4 1.59 -1.69 2.37; I5 -1.85 -1.84 2.78; Ta(s) -0.02 -0.03 -1.20; Al(s) 1.39 -2.19 0.10; Al(s) -1.43 2.13 0.08; Al(s) -1.42 -2.20 0.07; Al(s) 1.40 2.12 0.08"}}, "notes": ["Another path has a saddle in rev-vdW-DF2, at +1.15 eV from this top."], "run_times": ["a search for a fragment's poses with the learned potential PET-MAD (89 atoms): 338 s on 16 vCPUs (AMD EPYC).", "a search for a step's saddles with the learned potential PET-MAD, 2 runs (89 atoms): 960 to 1,510 s each on 16 vCPUs (AMD EPYC, Intel Xeon 6975P-C).", "rev-vdW-DF2 search for a saddle and its ends in our DFT code, with the learned potential PET-MAD choosing the steps, 4 runs (89 atoms): 480 to 1,293 s each on 16 vCPUs (AMD EPYC, AMD EPYC 9755).", "rev-vdW-DF2 relaxation of a slab in our DFT code (84 atoms): 35 s on 16 vCPUs (AMD EPYC).", "rev-vdW-DF2 single point on a slab in our DFT code, with a search for lower electronic states, 3 runs (84 to 89 atoms): 17 to 674 s each on 16 vCPUs (AMD EPYC, AMD EPYC 9755).", "r²SCAN+rVV10 single point on a slab in our DFT code, with a search for lower electronic states, 2 runs (84 to 89 atoms): 101 to 341 s each on 16 vCPUs (AMD EPYC, AMD EPYC 9755).", "optB88-vdW single point on a slab in our DFT code, with a search for lower electronic states, 2 runs (84 to 89 atoms): 38 to 112 s each on 16 vCPUs (AMD EPYC, AMD EPYC 9755).", "RPBE single point on a slab in our DFT code, with a search for lower electronic states, 2 runs (84 to 89 atoms): 43 to 86 s each on 16 vCPUs (AMD EPYC, AMD EPYC 9755).", "searches for saddles and their ends with a learned potential, and not DFT (89 atoms): 21 s on one shared H100.", "rev-vdW-DF2 force constants of an adsorbate by finite differences in our DFT code (89 atoms): 1,222 s on 16 vCPUs (AMD EPYC 9755)."]}